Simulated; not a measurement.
{"property": "core-level binding energies and their shifts (XPS)", "surface": "Ir(111), with a quarter layer of O in fcc hollows (2×2)", "species": "PH3 (phosphine), adsorbed whole. Its P is bonded to 1 Ir of the surface.", "structure_from": "r²SCAN+rVV10 in our DFT code relaxed it, after a search with a learned potential. It's the lowest structure found in which the adsorbate stays whole, but the search also met a lower product of a reaction. In that functional it lies at -2.32 eV from the clean slab and the free adsorbate.", "series": ["Core levels after adsorption of the hydrides of Si, P, S and Cl on Ir(111), with a quarter layer of O in fcc hollows (2×2), changing the element", "Core levels after adsorption of the hydrides of group 15 on Ir(111), with a quarter layer of O in fcc hollows (2×2), changing the element", "Core levels after adsorption of the compounds MH3 on Ir(111), with a quarter layer of O in fcc hollows (2×2), changing the central atom M", "Core levels after adsorption of PH3 on metals with adsorbed O, changing the metal, with its usual cover of O"], "slab": "The slab was cut from the bulk crystal, with 4 atomic layers. The lowest 2 are held at the bulk's places. Here its cell has 64 Ir, 4 O, P and 3 H in all, on 1.02 nm², which makes 0.98 of the added species per nm².", "definition": "A binding energy is the energy that takes one electron out of that atom's core shell, with the other electrons relaxed and the nuclei held, as in the main line of an X-ray photoelectron spectrum (XPS). It counts from the Fermi level. For a shift from a gas, the clean face's work function is added. A shift is this line less the other, so that a positive one is a higher binding energy. Its initial-state part is the change in the depth of the shell's Kohn–Sham level without a hole, and its final-state part is the rest, which is negative where the hole is better screened. Satellites, multiplets and vibrations are left out.", "method": "Plane-wave PAW DFT in VASP 6.6.1, in r²SCAN, RPBE and PBEsol, all on that one structure, with a cutoff of 450 eV, real-space projectors, Gaussian smearing of 0.15 eV, a shifted 3×3 mesh, and the Coulomb kernel cut off across the vacuum. The PAW files are Ir, O, P_GW and H. Each energy is the difference of two self-consistent total energies, with and without the hole (ΔSCF). The hole is spherical and has no spin, and the rest of the core is frozen. The runs have no spin. The electron goes to the Fermi level. Our own classical correction, for a charge and its mirror image with the calculated dipole, takes out the repulsion of the hole's periodic images. Charges are Bader's, from critic2, and count the hole's own. They're only a rough guide to a shift, since a hole makes its atom's basin swell, and the border between two atoms of one element moves easily. So a species' gain of Bader electrons overstates what the hole draws from the slab, most of all where its atom is bonded to the surface. A bond here is a distance within about 0.4 Å of the sum of two covalent radii.", "scale": "The calculation gives only differences, so each functional is made to match one measured line of each element, which no shift depends on: P 2p3/2 at 137.04 eV in PH3 gas (our estimate from the 136.87 eV of Perry et al., 1974, on a later calibration); Ir 4f7/2 at 60.8 eV from the Fermi level in iridium (as given by the X-Ray Data Booklet).", "known_errors": "Our lab check was on faces of metals, clean and with atoms or small molecules. r²SCAN missed 19 measured shifts of the substrate's own top atoms by 0.07 eV on average, or 20% of their mean size (RPBE by 0.06 eV and PBEsol by 0.06 eV), and by 0.1 at most, and had the right sign in 15 of the 15 of 0.2 eV or more. It missed 34 binding energies by 0.20 eV on average, or 0.05% (RPBE by 0.26 eV and PBEsol by 0.27 eV), and by 0.7 at most. In a change of those from one species or surface to another it missed by 0.29 eV, or 23% of the changes' mean size. That met our own marks. It had no case like this one, with such a species on this sort of substrate, so these values' errors may be larger. On the molecules by which we chose the PAW files, r²SCAN's shifts differed on average from those of all-electron PySCF, whose whole core relaxes, by 0.25 eV for P (7%; 6 molecules; 0.10 eV in the final-state part alone). No all-electron calculation has tested the frozen core of Ir. In tests on Al, Cu or Ru, a line moved by 0.02 eV on average and 0.07 at most with the holes twice as far apart, at the same coverage (6 holes, in PBEsol); by 0.01 eV on average and 0.02 at most with a finer k-mesh (6 holes, in PBEsol); by 0.04 eV on average and 0.14 at most with a cutoff of 600 eV and exact projectors (6 holes, in r²SCAN). At the top of a tall species the holes' distance moved one by 0.11 eV. No thicker slab of a metal was tested. No shift of a surface species from a free molecule was checked against measurements, and such a one also has the error of the face's vacuum level. The lines are for this coverage, and include the field of the species in the other cells. In three PBEsol tests outside metals, a quarter of the coverage moved a line by 0.14 to 0.37 eV, or 14 to 27% of the species' change to the vacuum level. A line also depends on its structure: bonds 0.02 Å shorter moved one molecule's Hf 4f by 0.22 eV.", "substrate": {"about": "Its own lines are of a hole in a supercell of 64 atoms of the bulk crystal, at the slab's calculated lattice. The scales' crystals have lattices of their own, so even a pure metal's line can differ a little from the one that sets its scale.", "binding_energy_eV": {"Ir 4f7/2": {"r²SCAN": 60.81, "RPBE": 60.81, "PBEsol": 60.81}}, "clean_face's_work_function_eV": {"r²SCAN": 5.71, "RPBE": 5.47, "PBEsol": 5.73}, "work_function_with_the_species_in_r²SCAN_eV": 5.05}, "lines": [{"line": "P 2p3/2", "atom": "P1", "which_is": "P in PH3, bonded to 3 H, and to Ir of the surface", "atoms_like_it_with_itself": 1, "bond_lengths_ang": {"H": [1.41, 1.41, 1.41], "surface Ir": [2.24]}, "height_over_the_clean_face's_outermost_heavy_atom_ang": 1.1, "binding_energy_eV": {"r²SCAN": 130.67, "RPBE": 130.7, "PBEsol": 130.62}, "shifts": [{"from": "free PH3's P bonded to 3 H", "eV": {"r²SCAN": -0.66, "RPBE": -0.88, "PBEsol": -0.69}, "initial-state_part_in_r²SCAN_eV": 2.45, "final-state_part_in_r²SCAN_eV": -3.11}], "in_r²SCAN": {"bader_charge_without_and_with_the_hole_e": [1.76, 0.33], "species'_gain_of_bader_electrons_with_the_hole": 0.77, "correction_for_the_hole's_images_already_included_eV": -0.03}}, {"line": "Ir 4f7/2", "atom": "Ir2", "which_is": "surface Ir bonded to 9 Ir, and to P of the species", "atoms_like_it_with_itself": 1, "bond_lengths_ang": {"Ir": "2.73 to 2.78", "species P": [2.24]}, "height_over_the_clean_face's_outermost_heavy_atom_ang": -1.1, "binding_energy_eV": {"r²SCAN": 60.57, "RPBE": 60.57, "PBEsol": 60.55}, "shifts": [{"from": "the substrate's own line", "eV": {"r²SCAN": -0.24, "RPBE": -0.24, "PBEsol": -0.26}, "initial-state_part_in_r²SCAN_eV": -0.5, "final-state_part_in_r²SCAN_eV": 0.26}], "in_r²SCAN": {"bader_charge_without_and_with_the_hole_e": [-0.15, -0.3], "correction_for_the_hole's_images_already_included_eV": 0.0}}], "agreement_of_the_functionals": {"shifts_whose_sign_they_agree_on": 2, "shifts_whose_sign_they_disagree_on": 0, "their_mean_span": "0.12 eV, or 26% of the shifts' mean size"}, "clean_face's_top_atoms'_binding_energies_in_r²SCAN_eV": ["Ir bonded to O and 9 Ir, 1.2 Å deep: 60.71", "Ir bonded to 9 Ir, 1.3 Å deep: 60.08", "Ir bonded to 12 Ir, 3.4 Å deep: 60.88"], "structure": {"about": "In Å, with z along the outward normal. The atoms with lines are numbered, and the rest of the species and the slab's nearest atoms follow.", "cell_ang": [[10.844, 0.0, 0.0], [-5.422, 9.391, 0.0], [0.0, 0.0, 20.0]], "atoms": ["P1 0.00 0.00 0.00", "Ir2 0.01 0.00 -2.24", "H -1.09 0.62 0.64", "H 0.00 -1.26 0.64", "H 1.08 0.63 0.64", "O 0.00 -3.14 -1.09", "O -2.72 1.57 -1.10", "O 2.72 1.57 -1.09", "Ir -1.41 -2.33 -2.31", "Ir -2.72 -0.07 -2.31", "Ir 1.42 -2.33 -2.31", "Ir -1.30 2.40 -2.31", "Ir 2.73 -0.06 -2.31", "Ir 1.31 2.39 -2.31", "Ir 0.01 -1.56 -4.54", "Ir -1.34 0.78 -4.54", "Ir 1.35 0.78 -4.54"]}, "run_times": ["the ground state of a slab in VASP, in PBEsol and then RPBE and then r²SCAN (72 atoms): 2,650 s on 16 vCPUs (AMD EPYC).", "a core hole of a slab in VASP, in PBEsol and then RPBE and then r²SCAN, 2 runs (72 atoms): 1,424 to 2,306 s each on 16 vCPUs (AMD EPYC)."]}